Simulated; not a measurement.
{"property": "cleavage", "host": "RuTi", "host_structure": "B2", "plane": "(1 1 1)", "series": ["The cleavage of B2 RuTi", "The cleavage of B2 crystals on (1 1 1)"], "definition": "The work of separation is the energy to part the crystal at a cut, per unit area, and so is the sum of the two new faces' energies. The rigid one moves the two sides apart with no atom relaxed, and the traction is its slope with the opening. The cut is the one with the lowest relaxed work that was found in the plane's own cell, and the lowest work also counts any wider cell that was searched. Griffith's toughness is the stress intensity at which a sharp mode-I crack on this plane releases the lowest work, by anisotropic elasticity in plane strain. It is given as a range over the directions of the crack's front. It leaves out lattice trapping and plastic flow, so a ductile metal's real toughness is far higher. The z axis is the plane's normal, so a slab's upper face is (1 1 1).", "method": "r²SCAN in VASP 6.6.1 (a patched build), on 18 atoms that are 15.9 Å thick, in a cell of 4.34 × 4.34 Å at 60°, with about 12.5 Å of vacuum once they're apart. The learned potential PET-MAD ranked 2 cuts of the plane's own cell, and searched the lowest for other forms, in 60 relaxations from shakes and bursts of heat. It searched 1 doubled cell likewise, for reconstructions and stepped cuts, in 346 more. r²SCAN then relaxed the starts that are listed, and every value and structure here is DFT's. No atom was added or removed, and a reconstruction of a longer period would be missed. Proposed forms in which a layer peels off were left out, since in a metastable crystal they begin another phase. So were clean faces on which the search's heat or hard shakes had put an atom on another element's site, or sunk one metal below another, which takes diffusion. The slab's middle, with 4 of its atoms, was held as in the crystal. The rest was relaxed on 48 k-points, and the energy is on 121 k-points, with Methfessel–Paxton smearing of 0.2 eV and, where its faces differ, a dipole correction. A relaxation had that only if the slab has a gap and its two vacuum levels differ by over 1 eV. The closed cell has the same points in the plane, and its cut was opened by lengthening its third vector, with fewer points along that as it opens, which can move the curve's tail by up to 3% of the work. All values are from plane waves to 600 eV and the PAW datasets Ru_sv_GW and Ti_sv_GW. Stresses were corrected for the basis's Pulay stress. Moments, parallel on each face, were tried on any d elements among the atoms that lose bonds. A magnetic state is given if it's over 4 meV lower, so where moments are just setting in, a traction can be too high by a few per cent of the peak. PBEsol, RPBE and r²SCAN+rVV10 repeated the key energies, and the traction at r²SCAN's peak, as single points on its structures, strained to their own lattices, but for r²SCAN+rVV10, which is on r²SCAN's. The other functionals had the starting moments of r²SCAN's magnetic states, and tried no others. Bader's charges are from critic2. Neighbours are listed out to 3.24 Å, or to 1.22 times the nearest one's distance if that is more, and gaps are those on the k-mesh. There is no spin–orbit coupling, zero-point motion or temperature.", "known_errors": "The main method missed its check against published measurements, most of them taken from abstracts or at second hand: Griffith's toughness was off by 64% (1.3 MPa√m) at the median of 12 measured planes of metallic crystals, and too low in 9, as plastic flow adds to the real one, and the order was right in 60% of the pairs whose measurements differ by over 30%. The plane of lowest toughness was one that is seen to cleave most readily in 36 of 47 crystals. In a sample of planes, a finer k-mesh or a thicker slab moved the work by under 1%, but by 3% where a face reconstructs deeply. Single points in a second code, our DFT code, on the same structures gave most works within 2%, and all within about 4%. With dispersion a slab still attracts its images: twice the vacuum raised such functionals' works by up to 0.013 J/m², which is 3% of a layered crystal's. A harder search of the wider cells was then added wherever a wider form competes, except in metallic elements, but such a plane may have a still lower one. The traction is that of the cut of the lowest rigid work, and on the learned potential another cut's peak is over 10% lower in 4% of planes.", "doubts": ["Some of these results are doubtful; see the notes after them."], "rigid_work_of_separation_J_per_m2": {"r2SCAN": 6.65, "PBEsol": 6.82, "RPBE": 5.67, "r2SCAN+rVV10": 7.29}, "relaxed_work_of_separation_J_per_m2": {"r2SCAN": 6.2, "PBEsol": 6.37, "RPBE": 5.28, "r2SCAN+rVV10": 6.83}, "agreement_on_the_lowest_work": "The methods span 1.55 J/m², or 25% of their mean size.", "peak_traction_GPa": {"r2SCAN": 38.6, "PBEsol": 39.0, "RPBE": 33.3, "r2SCAN+rVV10": 40.4}, "agreement_on_the_traction": "The methods span 7.1 GPa, or 19% of their mean size.", "opening_at_the_peak_r2SCAN_ang": 0.66, "Griffith_toughness_r2SCAN_MPa_sqrt_m": [1.41, 1.41], "stiffness_along_the_normal_r2SCAN_GPa": 354, "cut": {"bonds_broken_in_the_cell": "6 Ru–Ti of 2.66 Å, 3 Ru–Ru of 3.07 Å, 3 Ti–Ti of 3.07 Å", "outermost_atoms": "1 Ti on the upper face and 1 Ru on the lower", "gap_between_its_atomic_planes_ang": 0.89, "bonds_broken_per_nm2": 73.7, "rigid_work_per_broken_bond_r2SCAN_eV": 0.56}, "perfect_crystal_r2SCAN": {"space_group": "Pm-3m (221)", "conventional_cell_to_which_the_indices_refer": {"a_ang": 3.066}, "atoms": [{"element": "Ru", "neighbours_ang": "8 Ti at 2.655, 6 Ru at 3.066", "bader_charge_e": -1.41}, {"element": "Ti", "neighbours_ang": "8 Ru at 2.655, 6 Ti at 3.066", "bader_charge_e": 1.41}]}, "rigid_opening_r2SCAN": {"columns": ["opening_ang", "energy_J_per_m2", "traction_GPa", "largest_moment_muB"], "rows": ["0 | 0.0 | 0.09 | –", "0.15 | 0.143 | 17.9 | –", "0.3 | 0.505 | 29.5 | –", "0.45 | 0.999 | 35.9 | –", "0.6 | 1.559 | 38.5 | –", "0.66 | 1.789 | 38.6 | –", "0.8 | 2.323 | 37.6 | –", "1.05 | 3.208 | 33.1 | –", "1.4 | 4.222 | 25.2 | –", "1.9 | 5.223 | 15.5 | –", "2.6 | 5.998 | 7.54 | 0.2", "3.6 | 6.448 | 2.42 | 0.18", "apart | 6.646 | – | 0.24"]}, "starts_on_the_coarser_mesh_r2SCAN": [{"start": "the rigid cut", "work_J_per_m2": 6.23}, {"start": "a trial of moments", "work_J_per_m2": 6.2, "ended": "as the one given"}, {"start": "a shake of the best", "work_J_per_m2": 6.2}], "relaxed_slab_r2SCAN": {"work_function_eV": {"upper_face": 3.4, "lower_face": 4.2}, "moment_muB_per_cell": 0.86, "outermost_atoms_of_the_upper_face": [{"element": "Ti", "depth_ang": 0.0, "moved_outwards_ang": -0.15, "moved_sideways_ang": 0.0, "neighbours_ang": "1 Ru at 2.495, 3 Ru at 2.640, 3 Ti at 2.947", "bader_charge_e": 1.15, "moment_muB": 0.0}, {"element": "Ru", "depth_ang": 0.84, "moved_outwards_ang": -0.1, "moved_sideways_ang": 0.0, "neighbours_ang": "1 Ti at 2.546, 3 Ti at 2.605, 3 Ti at 2.640, 3 Ru at 3.002", "bader_charge_e": -1.81, "moment_muB": 0.0}, {"element": "Ti", "depth_ang": 1.56, "moved_outwards_ang": 0.07, "moved_sideways_ang": 0.0, "neighbours_ang": "3 Ru at 2.605, 3 Ru at 2.674, 1 Ru at 2.724, 3 Ti at 2.947, 3 Ti at 3.100", "bader_charge_e": 1.31, "moment_muB": 0.0}, {"element": "Ru", "depth_ang": 2.49, "moved_outwards_ang": 0.01, "moved_sideways_ang": 0.0, "neighbours_ang": "1 Ti at 2.495, 3 Ti at 2.657, 4 Ti at 2.672, 3 Ru at 3.002, 3 Ru at 3.075", "bader_charge_e": -1.36, "moment_muB": 0.0}], "outermost_atoms_of_the_lower_face": [{"element": "Ru", "depth_ang": 0.0, "moved_outwards_ang": -0.24, "moved_sideways_ang": 0.0, "neighbours_ang": "1 Ti at 2.370, 3 Ti at 2.596, 3 Ru at 2.951", "bader_charge_e": -1.01, "moment_muB": 0.14}, {"element": "Ti", "depth_ang": 0.68, "moved_outwards_ang": -0.04, "moved_sideways_ang": 0.0, "neighbours_ang": "3 Ru at 2.596, 1 Ru at 2.623, 3 Ru at 2.653, 3 Ti at 3.018", "bader_charge_e": 1.27, "moment_muB": 0.17}, {"element": "Ru", "depth_ang": 1.56, "moved_outwards_ang": -0.03, "moved_sideways_ang": 0.0, "neighbours_ang": "1 Ti at 2.608, 3 Ti at 2.631, 3 Ti at 2.653, 3 Ru at 2.951, 3 Ru at 3.052", "bader_charge_e": -1.08, "moment_muB": 0.1}, {"element": "Ti", "depth_ang": 2.37, "moved_outwards_ang": 0.05, "moved_sideways_ang": 0.0, "neighbours_ang": "1 Ru at 2.370, 3 Ru at 2.631, 3 Ru at 2.673, 1 Ru at 2.713, 3 Ti at 3.018, 3 Ti at 3.083", "bader_charge_e": 1.42, "moment_muB": 0.01}], "structure": {"cell_ang": [[4.336, 0.0, 0.0], [2.168, 3.755, 0.0], [0.0, 0.0, 27.5]], "atoms_ang": ["Ru 2.168 1.252 6.486", "Ti 0.000 0.000 7.171", "Ru 4.336 2.504 8.048", "Ti 2.168 1.252 8.856", "Ru 6.504 3.755 9.794", "Ti 4.336 2.504 10.655", "Ru 8.673 5.007 11.569", "Ti 6.504 3.755 12.446", "Ru 10.841 6.259 13.331", "Ti 8.673 5.007 14.216", "Ru 13.009 7.511 15.101", "Ti 10.841 6.259 15.986", "Ru 15.177 8.762 16.869", "Ti 13.009 7.511 17.765", "Ru 17.345 10.014 18.654", "Ti 15.177 8.762 19.593", "Ru 19.513 11.266 20.312", "Ti 17.345 10.014 21.149"]}}, "notes_on_the_results": {"doubts": ["From either of two starts, a single point for PBEsol's value kept under half the moments of the state that it repeats, so it may be another magnetic state's.", "From either of two starts, a single point for RPBE's value kept under half the moments of the state that it repeats, so it may be another magnetic state's.", "r²SCAN gave the host's atoms at the faces moments of up to 0.24 μB, though the crystal isn't a magnet. It tends to overstate metals' magnetism."]}, "run_times": ["r²SCAN relaxation of the crystal, in VASP (2 atoms): 138 s on 16 vCPUs (AMD EPYC).", "a search of cuts and their faces on the learned potential PET-MAD (18 atoms): 114 s on 16 vCPUs (Intel Xeon).", "r²SCAN relaxation of a slab, in VASP, 3 runs (18 atoms): 1,143 to 3,298 s each on 16 vCPUs (AMD EPYC, Intel Xeon).", "r²SCAN relaxation of a slab, from a shake, in VASP (18 atoms): 6,183 s on 16 vCPUs (AMD EPYC).", "r²SCAN single point of the closed cell, in VASP (18 atoms): 929 s on 16 vCPUs (Intel Xeon).", "r²SCAN single point of a slab, in VASP, 2 runs (18 atoms): 2,479 to 2,511 s each on 16 vCPUs (AMD EPYC, Intel Xeon).", "r²SCAN single point of a partly opened cut, in VASP, 11 runs (18 atoms): 806 to 4,441 s each on 16 vCPUs (AMD EPYC, Intel Xeon).", "PBEsol relaxation of the crystal, in VASP (2 atoms): 34 s on 16 vCPUs (AMD EPYC).", "PBEsol single point of the closed cell, in VASP (18 atoms): 955 s on 16 vCPUs (AMD EPYC).", "PBEsol single point of a slab, in VASP, 4 runs (18 atoms): 808 to 1,471 s each on 16 vCPUs (AMD EPYC, Intel Xeon).", "PBEsol single point of a partly opened cut, in VASP (18 atoms): 519 s on 16 vCPUs (AMD EPYC).", "RPBE relaxation of the crystal, in VASP (2 atoms): 36 s on 16 vCPUs (AMD EPYC).", "RPBE single point of the closed cell, in VASP (18 atoms): 645 s on 16 vCPUs (AMD EPYC).", "RPBE single point of a slab, in VASP, 4 runs (18 atoms): 1,294 to 2,422 s each on 16 vCPUs (AMD EPYC).", "RPBE single point of a partly opened cut, in VASP (18 atoms): 506 s on 16 vCPUs (Intel Xeon).", "r²SCAN+rVV10 single point of the closed cell, in VASP (18 atoms): 1,204 s on 16 vCPUs (AMD EPYC).", "r²SCAN+rVV10 single point of a slab, in VASP, 2 runs (18 atoms): 2,672 to 2,720 s each on 16 vCPUs (AMD EPYC).", "r²SCAN+rVV10 single point of a partly opened cut, in VASP (18 atoms): 1,529 s on 16 vCPUs (AMD EPYC).", "a search of faces in a wider cell on the learned potential PET-MAD, 2 runs (36 atoms): 287 to 670 s each on 16 vCPUs (Intel Xeon).", "r²SCAN phonons and stiffness of the unstrained crystal, in VASP (32 atoms): 3,992 s on 32 vCPUs (AMD EPYC)."]}